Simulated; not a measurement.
{"formula": "NiF3", "space_group": "C2", "property": "relaxed structure and formation energy", "method": {"name": "r²SCAN+U (U = 2.4 eV on Ni)", "program": "dft", "known_error": "On oxides and halides with a U in our tests, it missed measured formation enthalpies by 0.03 eV per atom and volumes by 1% on average. Its competing phases and elements may have used any of our builds. Put on one zero, their energies agreed within 0.13 meV per atom in nine of ten, but about one magnetic run in fifty ended in another state."}, "notes": ["The hull is built from a list of measured and predicted phases of these elements, in the same method. Most of those were relaxed by a learned potential and then loosely by DFT, which in a few left the potential's cell as it was.", "The energies of the metals with a U, and of O₂, F₂ and Cl₂, each have a shift that is fitted to measured formation enthalpies.", "In our tests on fluorides of Cr and Co, the method favoured the metal's higher valence by about 0.2 eV per metal atom, which bears on the energy above the hull.", "A label such as Ni1 counts that element's sites, in the structure's order.", "The formation energy is relative to Ni's fitted energy and F₂'s fitted energy.", "In our tests on five chlorides and bromides, the gap in r²SCAN with a U was up to 1.5 eV too narrow. We have tested no fluoride, whose gap may be several eV too narrow.", "r²SCAN+U can choose the wrong magnetic order, or give one to a crystal that really has none.", "With a U, an order of the d orbitals can distort a crystal far more than it really does."], "caution": "Some of these results are doubtful; see the notes after them.", "structure": {"cell": {"a": 8.182, "b": 4.883, "c": 6.74, "beta": 91.91}, "sites": [["Ni", "2a", 0, 0, 0], ["Ni", "4c", 0.163, 0.4871, 0.3398], ["F", "2b", 0, 0.614, 0.5], ["F", "4c", 0.0116, 0.313, 0.1827], ["F", "4c", 0.1312, 0.8163, 0.1802], ["F", "4c", 0.1816, 0.8819, 0.8275], ["F", "4c", 0.1863, 0.1543, 0.5034]], "relaxed_in": "r²SCAN+U (U = 2.4 eV on Ni)", "before_relaxation": {"source": "a calculated one from the Open Quantum Materials Database", "space_group": "P321", "cell": {"a": 4.537, "c": 6.738}, "sites": [["Ni", "1a", 0, 0, 0], ["Ni", "2d", "1/3", "2/3", 0.3397], ["F", "3f", 0.6668, 0, 0.5], ["F", "6g", 0.0133, 0.3368, 0.1799]]}}, "values": {"formation_energy_eV_per_atom": -1.773, "energy_above_hull_meV_per_atom": 76, "band_gap_eV": 0.51, "gap_is_direct": false, "least_direct_gap_eV": 0.54, "density_g_per_cm3": 4.28, "volume_Å3_per_atom": 11.21, "magnetic_order": "ferrimagnetic", "kind_of_order_is_decided_in_this_method": true, "net_moment_μB_per_formula_unit": 0.33, "dimensions_of_bonding": 3, "is_polar": true, "nearest_neighbours_Å": {"Ni–F": 1.79}, "neighbours": {"Ni1": "6 F (2 at 1.83, 2 at 1.96 and 2 at 2.00 Å) [distorted NiF₆ trigonal prism]", "Ni2": "6 F at 1.79 to 1.97 Å [NiF₆ octahedron]", "F1, F2, F3, F4 and F5": "2 Ni at 1.79 to 2.00 Å (139 to 147° apart)"}, "shortest_distances_of_other_pairs_Å": {"Ni–Ni": 3.49}, "lowest_mixture_of_other_formulas": [{"formula": "Ni2F7", "space_group": "P2_1", "share_of_atoms": 0.75, "formation_energy_eV_per_atom": -1.57, "structure_is_by_analogy": true}, {"formula": "NiF2", "space_group": "P4_2/mnm", "share_of_atoms": 0.25, "formation_energy_eV_per_atom": -2.309, "structure_is_from": "the Materials Project"}], "energy_above_that_mixture_meV_per_atom": -18}, "notes_on_the_results": {"notes": ["DFT reaches this structure both by itself and after a learned potential has taken the relaxation's first steps. No distortion of lower symmetry was looked for, except any that an order of spins or orbitals brings, so the crystal may be unstable against one.", "The crystal's relaxation began in space group P321 with 12 atoms in the primitive cell, and didn't keep that symmetry.", "Through its 6 F, each Ni shares corners with 6 Ni (Ni–F–Ni 139 to 147°).", "The crystal lies 76 meV per atom above another structure of this formula, one from the Materials Project in space group R-3. That structure has a formation energy of −1.849 eV per atom and 10.7 Å³ per atom, and is listed with 8 atoms in its primitive cell. On its own mesh of k-points, that structure's gap is 1.4 eV in r²SCAN+U (a full calculation may find another magnetic order, and a gap that differs by about 1 eV). The Materials Project or the COD lists a sample in that space group.", "Against the structure on which the magnetic orders were first compared, the lowest one's relaxation strains the crystal by up to 2.8% and shifts atoms by up to 0.13 Å.", "Occupations of the d shells' natural orbitals, out of 1 for each spin, with U = 2.4 eV on Ni: Ni1, majority 1.00 × 3, 0.99 × 2 and minority 1.00, 0.99, 0.37, 0.28, 0.19; Ni2, majority 1.00 × 2, 0.99, 0.95, 0.52 and minority 1.00 × 3, 0.29, 0.19.", "The electrons with a U may settle in several states, and this is the lowest that a search found in this cell. The orbitals with a U have less symmetry than the starting structure, and the atoms were free to follow.", "The band gap is indirect, from the zone-boundary point k = (1, 0, 0) to a point near k = (1, 0.25, 0). Both edges of the gap belong to the minority spin. The least direct gap within one spin lies at a point near k = (1, 0.23, 0). Here k is in the reciprocal axes of the conventional cell."]}, "run_times": {"relaxation_and_ground_state": ["The learned potential PET-OMat, first guess at the structure, which DFT may not use (12 atoms): 19 s on 4 vCPUs (Intel Xeon).", "r²SCAN+U single point, 40 runs: from 10 s (12 atoms, 144 k-points, light settings) to 6.0 min (12 atoms, 100 k-points, spin-polarised) on 4 vCPUs (Intel Xeon), summing to 40 min.", "r²SCAN+U single point, 24 runs (spin-polarised): from 16 s (24 atoms, 72 k-points, light settings) to 2.6 min (24 atoms, 192 k-points) on 16 vCPUs (Intel Xeon), summing to 20 min.", "r²SCAN+U search for the lowest filling of the orbitals, 9 runs (spin-polarised, light settings): from 45 s (12 atoms, 18 k-points) to 5.9 min (24 atoms, 12 k-points) on 4 vCPUs (Intel Xeon), summing to 26 min.", "r²SCAN+U relaxation, 18 runs (spin-polarised): from 11 s (12 atoms, 288 k-points, 2 steps) to 3.2 min (12 atoms, 384 k-points, 11 steps) on 16 vCPUs (Intel Xeon), summing to 24 min.", "r²SCAN+U single point, 7 runs (spin-polarised): from 47 s (24 atoms, 72 k-points, light settings) to 4.2 min (12 atoms, 100 k-points) on 4 vCPUs (Intel Xeon), summing to 15 min.", "r²SCAN+U single point with band energies, 2 runs (12 atoms, 288 k-points, spin-polarised): 20 s (bands at 25 k-points) and 44 s (bands at 270 k-points) on 16 vCPUs (Intel Xeon).", "Together these used 17 vCPU-hours."]}}